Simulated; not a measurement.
{"formula": "Cs3SnGe2Br9", "space_group": "P-3m1", "property": "Mössbauer parameters", "of": {"nucleus": "119Sn"}, "method": {"name": "r²SCAN+rVV10", "program": "dft", "known_error": "In our tests its isomer shifts missed 27 measured ones by 0.12 mm/s on average, and its splittings were typically a quarter off, and too large for tin(II)."}, "notes": ["The parameters are for atoms at rest. Velocities are for the γ ray of 23.87 keV. The splitting has the sign of eQVzz, for the excited level's tabulated quadrupole moment Q of −132 mb (Stone, IAEA, INDC(NDS)-0833, 2021).", "The isomer shift is against CaSnO₃ or SnO₂, from the density at the nucleus by a straight line that is fitted to the measured shifts of 27 sites. How well it ranks similar crystals hasn't been tested.", "Spin–orbit coupling is left out, which can move the gradients at and beside Sn. In our tests it moved some heavy elements' by next to nothing, and Bi's in Bi₂Se₃ by over half.", "The remaining notes are on the crystal's structure and ground state.", "With spin–orbit coupling a gap in r²SCAN+rVV10 is usually too narrow, so it needn't be nearer the real one than the gap without."], "caution": "The crystal's structure or ground state is in some doubt; see the notes after the results.", "values": {"sites": {"Sn": {"isomer_shift_mm_per_s": 3.94, "quadrupole_splitting_mm_per_s": 0.01, "Vzz_1e21_V_per_m2": -0.165, "asymmetry": 0, "Vzz_axis": "along c"}}}, "structure": {"cell": {"a": 7.894, "c": 9.674}, "sites": [["Cs", "1a", 0, 0, 0], ["Cs", "2d", "1/3", "2/3", 0.33], ["Sn", "1b", 0, 0, 0.5], ["Ge", "2d", "1/3", "2/3", 0.8399], ["Br", "3e", 0.5, 0, 0], ["Br", "6i", 0.1713, 0.8287, 0.673]], "relaxed_in": "r²SCAN+rVV10", "starting_structure": "a calculated one from the Alexandria database"}, "ground_state": {"method": "r²SCAN+rVV10", "program": "dft", "energy_above_hull_meV_per_atom": 16, "magnetic_order": "none"}, "notes_on_the_results": {"notes": ["By Löwdin's projections, Sn's valence shell holds 1.87 s and 1.56 p electrons, of which the p orbital along the axis of Vzz holds 0.52 electrons, and the two across it 0.52 each on average. These counts move charge from anions to cations, so they compare only between sites with like neighbours, and to about 0.03 electron. In our tests an imbalance of under 0.2 electron followed the gradient poorly. In a few test crystals an s electron was worth about +3.6 mm/s of shift, and a p electron −0.4.", "The remaining notes are on the crystal's structure and ground state.", "At its size, the gap in r²SCAN+rVV10 is typically 20 to 40% too narrow, by our tests, and can be under half the real one."]}, "run_times": {"this_property": ["r²SCAN+rVV10 single point with electric field gradients (15 atoms, 100 k-points): 39 s on 4 vCPUs (Intel Xeon).", "r²SCAN+rVV10 single point (15 atoms, 100 k-points): 48 s on 4 vCPUs (Intel Xeon).", "Together these used 5.8 vCPU-minutes."]}}